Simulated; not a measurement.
{"formula": "C12H2AgBr2N4", "space_group": "P-1", "property": "spin–orbit splittings at the band edges", "method": {"name": "r²SCAN with spin–orbit coupling", "program": "dft", "known_error": "In our tests on 11 semiconductors with no atom heavier than tellurium, r²SCAN's split-off energies were typically 5% under the measured ones (in Carrier and Wei, arXiv:cond-mat/0403409), while its gaps are usually too narrow, and its spin splittings have had only one test against measurement (Sakano et al., arXiv:1205.3005)."}, "notes": ["The bands, and so the gap, were made self-consistent with spin–orbit coupling, with no atom moved.", "The crystal has an inversion, which with time reversal keeps every level twofold, so no band's spins are split.", "Coordinates of k are in the reciprocal axes of the conventional cell.", "The remaining notes are on the crystal's structure and ground state.", "r²SCAN+rVV10 puts Cu's and Ag's filled d levels too high, so such a compound's gap is typically 0.6 to 1.1 eV too narrow, and can close."], "structure": {"cell": {"a": 7.185, "b": 7.713, "c": 11.509, "alpha": 84.25, "beta": 74.06, "gamma": 65.34}, "sites": [["Ag", "2i", 0.2249, 0.0094, 0.0152], ["C", "2i", 0.139, 0.6895, 0.7882], ["C", "2i", 0.1743, 0.5142, 0.7413], ["C", "2i", 0.18, 0.3743, 0.8301], ["C", "2i", 0.2118, 0.4925, 0.614], ["C", "2i", 0.2217, 0.6475, 0.5388], ["C", "2i", 0.2438, 0.3275, 0.5529], ["C", "2i", 0.2575, 0.6408, 0.4159], ["C", "2i", 0.275, 0.3224, 0.4301], ["C", "2i", 0.2804, 0.4785, 0.3552], ["C", "2i", 0.2941, 0.6041, 0.1426], ["C", "2i", 0.3071, 0.4598, 0.2285], ["C", "2i", 0.3496, 0.2833, 0.1798], ["N", "2i", 0.1062, 0.8354, 0.8283], ["N", "2i", 0.1806, 0.2723, 0.9114], ["N", "2i", 0.2812, 0.7154, 0.066], ["N", "2i", 0.3897, 0.1367, 0.1375], ["H", "2i", 0.2039, 0.7757, 0.5799], ["H", "2i", 0.295, 0.1935, 0.3889], ["Br", "2i", 0.2393, 0.1072, 0.6388], ["Br", "2i", 0.2859, 0.8535, 0.3298]], "relaxed_in": "r²SCAN+rVV10", "starting_structure": "a measured one from the Crystallography Open Database"}, "values": {"r²SCAN_gap_without_the_coupling_eV": 0.32, "r²SCAN_gap_with_the_coupling_eV": 0.32, "valence_top_at": "near k = (0.46, 0.17, 0.25)", "conduction_bottom_at": "near k = (0.54, 0.31, −0.19)", "valence_spin_splitting_meV": 0, "valence_spin_splitting_coefficient_α_eV_Å": 0, "conduction_spin_splitting_meV": 0, "conduction_spin_splitting_coefficient_α_eV_Å": 0}, "ground_state": {"method": "r²SCAN+rVV10", "program": "dft", "energy_above_hull_meV_per_atom": 478, "magnetic_order": "none"}, "notes_on_the_results": {"notes": ["Without the coupling, neither edge is a threefold level that lies clear of the other bands, so no split-off energy is given."]}, "run_times": {"this_property": ["r²SCAN single point, 2 runs (42 atoms): 16 s (24 k-points) and 22 s (80 k-points) on 16 vCPUs (AMD EPYC).", "r²SCAN single point with band energies, 3 runs (42 atoms, 48 k-points): from 14 s (bands at 15 k-points) to 34 s (bands at 146 k-points) on 16 vCPUs (AMD EPYC), summing to 66 s.", "r²SCAN+SOC single point with band energies (42 atoms, 32 k-points, with a search for the band edges over many further k-points): 51 s on 16 vCPUs (AMD EPYC).", "Together these used 41 vCPU-minutes."]}}